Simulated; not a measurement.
{"formula": "Ba2SrZn2P4", "space_group": "C2/m", "property": "refractive index and optical absorption", "method": {"name": "r²SCAN+rVV10 by independent particles, moved to HSE06's gap, without excitons, local fields, phonons or spin–orbit coupling", "program": "dft"}, "notes": ["Coordinates of k are in the reciprocal axes of the conventional cell."], "caution": "Some of these results are doubtful; see the notes after them.", "structure": {"cell": {"a": 16.114, "b": 4.354, "c": 6.77, "beta": 112.12}, "sites": [["Ba", "4i", 0.1451, 0, 0.5799], ["Sr", "2a", 0, 0, 0], ["Zn", "4i", 0.3314, 0, 0.0373], ["P", "4i", 0.2023, 0, 0.1554], ["P", "4i", 0.4882, 0, 0.3244]], "relaxed_in": "r²SCAN+rVV10", "starting_structure": "a calculated one, made by putting other elements into a structure from the Materials Project or the Crystallography Open Database and relaxing it with the learned potential PET-OMat"}, "values": {"refractive_index_at_589_nm": null, "onset_of_direct_absorption_at_1_per_μm_eV": null}, "ground_state": {"method": "r²SCAN+rVV10", "program": "dft", "energy_above_hull_meV_per_atom": 2, "magnetic_order": "none"}, "notes_on_the_results": {"notes": ["The unshifted direct gap is under 0.15 eV. The dipoles grow as one over that gap, and a shift doesn't shrink them, so the absorption near the edge can be far too high. So none of the figures in these notes is given as a value.", "Optical spectrum by independent particles, in the DFT code with r²SCAN+rVV10, without excitons, local fields, phonons or spin–orbit coupling. Every transition is moved up by 0.42 eV, which makes the least direct gap 0.55 eV, as in HSE06. The band gap in HSE06 is 0.48 eV, and without phonons nothing is absorbed between the two.", "The transition across r²SCAN+rVV10's least direct gap, at the zone-boundary point k = (0, 0, 0.5), is forbidden or nearly so: its Kane energy 2|p|²/m is under 0.01 eV. The first one at that point whose mean Kane energy is 1 eV or more lies 1.34 eV higher.", "Averaged over polarisations, absorption reaches 1 per μm (10⁴ cm⁻¹) at 1.49 eV, which is 1.01 eV above the band gap of 0.48 eV, and 10 per μm at 2.39 eV. At 589 nm (2.10 eV) it is 7.6 per μm. Direct absorption that is under 1 per μm, but can still matter in a thick piece, begins at the least direct gap of 0.55 eV.", "Some polarisation reaches 1 per μm at 1.03 eV, and each has done so by 1.47 eV. But they don't all reach it at once until 1.66 eV, so no spread is given.", "Up to 8 eV, the mean ε₂, smoothed by 0.1 eV, has peaks of 12 at 3.4 eV and 13 at 4.6 eV.", "With the ions held, the mean permittivity is 9.43 in the static limit, for a long-wave index of 3.07 and a birefringence of 0.217. At 589 nm the mean refractive index is 3.55 (3.31 at 27° from c, 3.60 along b and 3.74 at 49° from a), with a birefringence of 0.425. That photon's energy lies above the direct gap, so the index there is the real part of a complex one, and can change fast with the wavelength. The mean index rises by 0.2564 from 656 to 486 nm, for an Abbe number of 9.9, which doesn't count, since the crystal absorbs at or near those wavelengths.", "Sunlight (AM1.5G) offers 66.8 mA/cm² above the band gap of 0.48 eV, of which a film 500 nm thick on a mirror, with no reflection at its front, absorbs 36.8 by direct transitions. With only the radiative loss of a perfect absorber with that gap, the film's efficiency would be 7.2%.", "The shift exceeds the gap that it corrects, so the strength of the absorption near the edge is uncertain. Local fields, which are strong in a molecule or a molecular ion, would lower the index most along its bonds, and can halve the birefringence.", "The remaining notes are on the crystal's structure and ground state.", "In r²SCAN+rVV10, a gap as narrow as this crystal's is often half the real one, or less."], "on_the_method": {"known_error": "Our tests don't cover a spectrum that fails its checks."}}, "run_times": {"this_property": ["HSE06 single point with band energies, 3 runs (9 atoms, 72 k-points): from 24 s (bands at 1 k-point) to 28 s (bands at 11 k-points) on 16 vCPUs (AMD EPYC), summing to 78 s.", "r²SCAN+rVV10 single point with independent-particle optics, 2 runs (9 atoms, 300 k-points): 20 s (1 k-point for the optics, 27 empty bands) and 1.9 min (56 empty bands, k·p interpolation between the k-points) on 16 vCPUs (AMD EPYC).", "Together these used 56 vCPU-minutes."]}}